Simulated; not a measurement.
{"material": "Hf0.5Zr0.5O2 with Ti on 6.25% of the cation sites, as a (001) film at +3% biaxial strain", "series": ["Hf0.5Zr0.5O2 with 2 X on cation sites, in a cell of 32 formula units, as a (001) film at +3% strain: the element X changes", "Hf0.5Zr0.5O2 with 2 Ti on cation sites, in a cell of 32 formula units, as a (001) film: the strain changes", "Fluorite oxides with 2 Ti on cation sites, in a cell of 32 formula units, as a (001) film at +3% strain: the host changes"], "method": "Plane-wave PAW DFT in our DFT code, with static nuclei, in a neutral periodic cell of 32 formula units, Hf15Zr15Ti2O64. Structures were searched with the learned potential PET-MAD, which also proposed the steps, and relaxed on r²SCAN+rVV10's forces at the k-point (¼, ¼, ¼). Values in r²SCAN, PBEsol and LDA are each relaxed again in that functional, on its own lattice, and HSE06's are single points on the r²SCAN+rVV10 structures. Energies, gaps and charges are taken on four k-points that include Γ, after a search for lower electronic states, which also tries spin in the main method, and in the others if the gap is narrow. A gap is between the last filled and the first empty level there, a defect's included. The smooth cutoff is centred at 570 eV, or 510 eV in HSE06. The film is a bulk cell with no surfaces, whose plane is held at this strain from the same composition's stress-free polar phase (positive is tensile). It can stretch and shear out of that plane. The polar phase's long axis is a, its polar and spacer layers alternate along b, and its polar axis is c. Space groups are those of the pure oxides. Each phase was tested for a plateau by relaxing its atoms further, towards 0.001 eV/Å, and then its cell if they moved, and any fall of over 0.5 meV per formula unit was kept. The cations are in one fixed quasi-random arrangement. Coordinations are Hoppe's effective ones, with their weighted bond lengths. The search for the tetragonal phase leans against forms in which Hf and Zr lose their eighth bond, and of two searches for a sevenfold phase, one that keeps it whole is preferred to one that half collapses. Each rival phase is clamped to the same plane, in the lowest of the orientations that fit it best. The polar phase has the film's named orientation, and is listed again in its own lowest one, which is the fair match for its rivals. Lattices are in the first one's axes. The orientations that are tried follow the pure phase's shape and symmetry, so with dopants or vacancies an untried one can lie lower. The other methods keep the main one's orientations, which needn't be their lowest, as the functionals differ in how far they favour a denser one. A phase that wasn't found may last in an orientation that fits less well. Two cells' levels are lined up by the mean electrostatic potential at their O atoms. There is no vibrational, surface or interface energy.", "known_errors": ["The checks against measurements give mean differences, for r²SCAN+rVV10 unless another method is named. Our marks were set beforehand. A value's is in brackets, and changes between compositions or stresses have to be within 50% of their size, with 80% going the right way.", "The polar phase's lattice constants, against measured ones of HfO2 with Ce, Y or Zr and of ZrO2: 0.6% off on 16 values (mark 1%). This met our marks.", "The HSE06 gap, against a film of Hf0.5Zr0.5O2: 6% too high on 1 value (mark 10%). This met our marks.", "The tetragonal phase's energy over the monoclinic's at 0 K, against the heats of that change in hot HfO2 and ZrO2: 28% too high on 2 values (mark 30%); the change is 98% off. This missed our marks.", "Whether the dopants with which one lab found a high remanent polarisation (Y, La, Sr, Ba, Nd, Sm and Er) favour polar over monoclinic HfO2, at 6.25%, more than those with a low one (Al, Ga, In, Mg, Co and Ni): 42 of 42 pairs go the right way. This met our marks. The order within either group wasn't tested.", "Which way HfO2's phases move with more Y, Sr, Ba, Mg or Ce, against experiment: 5 of 6 go the right way. This met our marks. The wrong one is Mg's.", "Other dopants weren't checked, nor the effects of vacancies or strain.", "VASP's r²SCAN+rVV10 differs by 6% on 23 energies (of 36 meV per formula unit on average).", "In undoped crystals, on 33 energies (of 47 meV per formula unit on average), the differences from the RPA are 6% for r²SCAN+rVV10, 33% for r²SCAN, 13% for PBEsol, 35% for LDA and 50% for HSE06.", "A doped cell's stress-free phases are searched twice, the second time harder. So a lower form may remain.", "Another quasi-random arrangement of the dopants changed 84 energies between phases by 24% on average, and 28 meV per formula unit at most."], "doubts": ["Some of these results are doubtful; see the notes after them."], "energy_over_the_polar_phase_meV_per_formula_unit": {"monoclinic (P2₁/c)": {"r²SCAN+rVV10": -97.0, "PBEsol": -114.2, "LDA": -110.1, "HSE06": -115.2, "methods_agree_on_the_sign": "yes among these, but the polar phase isn't kept in r²SCAN"}, "antipolar orthorhombic (Pbca)": {"r²SCAN+rVV10": -10.6, "PBEsol": -10.1, "LDA": -21.6, "HSE06": 11.4, "methods_agree_on_the_sign": "no among these, but the polar phase isn't kept in r²SCAN"}, "best-oriented polar": {"r²SCAN+rVV10": -21.8, "PBEsol": -19.6, "LDA": -19.3, "HSE06": -22.1, "methods_agree_on_the_sign": "yes among these, but the polar phase isn't kept in r²SCAN"}}, "lowest_of_these": {"r²SCAN+rVV10": "monoclinic", "PBEsol": "monoclinic", "LDA": "monoclinic", "HSE06": "monoclinic"}, "changes": {"from": "Hf0.5Zr0.5O2 with Ti on 6.25% of the cation sites, as a (001) film at 0% biaxial strain", "the monoclinic (P2₁/c) phase's energy over that of the polar phase in the film's named orientation, in meV per formula unit": {"r²SCAN+rVV10": -60.3, "PBEsol": -60.6, "LDA": -66.7, "HSE06": -58.0, "methods_agree_on_the_sign": "yes among these, but the polar phase isn't kept in r²SCAN"}, "the antipolar orthorhombic (Pbca) phase's energy over that of the polar phase in the film's named orientation, in meV per formula unit": {"r²SCAN+rVV10": 1.6, "PBEsol": 0.1, "LDA": -8.3, "HSE06": 14.8, "methods_agree_on_the_sign": "no among these, but the polar phase isn't kept in r²SCAN"}, "the best-oriented polar phase's energy over that of the polar phase in the film's named orientation, in meV per formula unit": {"r²SCAN+rVV10": -21.8, "PBEsol": -19.6, "LDA": -19.3, "HSE06": -22.1, "methods_agree_on_the_sign": "yes among these, but the polar phase isn't kept in r²SCAN"}, "the polar phase's gap, in eV": {"r²SCAN+rVV10": 0.12, "PBEsol": 0.1, "LDA": 0.03, "HSE06": 0.12, "methods_agree_on_the_sign": "too close to tell among these, but the polar phase isn't kept in r²SCAN"}, "the polar phase's last filled and first empty levels, in eV": {"HSE06": [-0.08, 0.04]}}, "phases": {"polar orthorhombic (Pca2₁)": {"search": "PET-MAD relaxed 17 starts, of which 14 kept this phase, and r²SCAN+rVV10 refined 3.", "r²SCAN+rVV10": {"a_b_c_A": [5.4, 5.169, 4.981], "angles_deg": [90.4, 89.8, 90.0], "volume_per_cation_site_A3": 34.76, "by_element": {"Ti": {"coordination": 5.3, "bond_A": 1.973, "bader_charge_e": 2.36}, "Hf": {"coordination": 6.2, "bond_A": 2.13, "bader_charge_e": 2.73}, "Zr": {"coordination": 6.4, "bond_A": 2.15, "bader_charge_e": 2.69}, "O": {"coordination": 3.1, "bond_A": 2.128, "bader_charge_e": -1.35}}, "mean_anion_shifts_from_fluorite_A": {"tetragonal_along_a": 0.415, "polar_along_c": 0.218, "antipolar_along_c": 0.261}, "mean_stress_in_the_plane_GPa": 9.8, "rms_shift_from_the_pure_phase_A": 0.15}, "PBEsol": {"a_b_c_A": [5.391, 5.164, 4.97], "angles_deg": [90.4, 89.7, 90.0]}, "LDA": {"a_b_c_A": [5.341, 5.125, 4.917], "angles_deg": [90.4, 90.0, 90.0]}, "gap_eV": {"r²SCAN+rVV10": 3.52, "PBEsol": 3.12, "LDA": 3.07, "HSE06": 4.79}}, "monoclinic (P2₁/c)": {"search": "PET-MAD relaxed 18 starts, of which 18 kept this phase, and r²SCAN+rVV10 refined 2.", "r²SCAN+rVV10": {"a_b_c_A": [5.4, 5.169, 5.076], "angles_deg": [90.0, 99.5, 90.0], "volume_per_cation_site_A3": 34.94, "by_element": {"Ti": {"coordination": 5.3, "bond_A": 1.991, "bader_charge_e": 2.35}, "Hf": {"coordination": 6.7, "bond_A": 2.13, "bader_charge_e": 2.72}, "Zr": {"coordination": 6.6, "bond_A": 2.14, "bader_charge_e": 2.68}, "O": {"coordination": 3.4, "bond_A": 2.129, "bader_charge_e": -1.34}}, "mean_stress_in_the_plane_GPa": 3.9}, "r²SCAN": {"a_b_c_A": [5.423, 5.181, 5.088], "angles_deg": [90.0, 99.5, 90.0]}, "PBEsol": {"a_b_c_A": [5.391, 5.164, 5.072], "angles_deg": [90.0, 99.8, 90.0]}, "LDA": {"a_b_c_A": [5.341, 5.125, 5.031], "angles_deg": [90.0, 99.9, 90.0]}, "gap_eV": {"r²SCAN+rVV10": 3.43, "r²SCAN": 3.46, "PBEsol": 3.04, "LDA": 3.02, "HSE06": 4.68}, "last_filled_and_first_empty_levels'_shifts_from_the_polar_phase_eV": {"HSE06": [0.06, -0.05]}}, "antipolar orthorhombic (Pbca)": {"search": "PET-MAD relaxed 17 starts, of which 17 kept this phase, and r²SCAN+rVV10 refined 1.", "r²SCAN+rVV10": {"a_b_c_A": [5.4, 5.169, 4.872], "volume_per_cation_site_A3": 34.0, "by_element": {"Ti": {"coordination": 5.9, "bond_A": 2.046, "bader_charge_e": 2.34}, "Hf": {"coordination": 6.8, "bond_A": 2.154, "bader_charge_e": 2.73}, "Zr": {"coordination": 6.8, "bond_A": 2.166, "bader_charge_e": 2.69}, "O": {"coordination": 3.4, "bond_A": 2.148, "bader_charge_e": -1.34}}, "mean_stress_in_the_plane_GPa": 11.4}, "r²SCAN": {"a_b_c_A": [5.423, 5.181, 4.887]}, "PBEsol": {"a_b_c_A": [5.391, 5.164, 4.866]}, "LDA": {"a_b_c_A": [5.341, 5.125, 4.824]}, "gap_eV": {"r²SCAN+rVV10": 3.27, "r²SCAN": 3.27, "PBEsol": 2.91, "LDA": 2.91, "HSE06": 4.52}, "last_filled_and_first_empty_levels'_shifts_from_the_polar_phase_eV": {"HSE06": [-0.01, -0.28]}}, "tetragonal (P4₂/nmc)": {"search": "PET-MAD relaxed 1 start, of which 0 kept this phase, and r²SCAN+rVV10 refined 1.", "not_found": "In r²SCAN+rVV10 it relaxed to a structure nearer to the monoclinic phase. It ended 0.07 Å rms from the pure monoclinic phase, with 0 atoms over 0.7 Å from its sites, and 9% of the way to the Pbcn phase. That end lies at -96.3 meV per formula unit from the polar phase."}, "non-polar orthorhombic (Pbcn)": {"search": "PET-MAD relaxed 2 starts, of which 0 kept this phase, and r²SCAN+rVV10 refined 1.", "not_found": "In r²SCAN+rVV10 it relaxed to a structure nearer to the polar phase. It ended 0.14 Å rms from the pure polar phase, with 0 atoms over 0.7 Å from its sites, and 23% of the way to the Pbcn phase. That end lies at -21.8 meV per formula unit from the polar phase."}, "best-oriented polar": {"search": "PET-MAD relaxed 18 starts, of which 18 kept this phase, and r²SCAN+rVV10 refined 1.", "r²SCAN+rVV10": {"a_b_c_A": [5.4, 5.169, 4.947], "angles_deg": [90.4, 90.0, 90.0], "volume_per_cation_site_A3": 34.52, "by_element": {"Ti": {"coordination": 5.4, "bond_A": 1.977, "bader_charge_e": 2.36}, "Hf": {"coordination": 6.3, "bond_A": 2.126, "bader_charge_e": 2.73}, "Zr": {"coordination": 6.4, "bond_A": 2.146, "bader_charge_e": 2.69}, "O": {"coordination": 3.2, "bond_A": 2.124, "bader_charge_e": -1.35}}, "mean_stress_in_the_plane_GPa": 7.3}, "r²SCAN": {"a_b_c_A": [5.423, 5.181, 4.971], "angles_deg": [90.4, 90.0, 90.0]}, "PBEsol": {"a_b_c_A": [5.391, 5.164, 4.938], "angles_deg": [90.4, 90.0, 90.0]}, "LDA": {"a_b_c_A": [5.341, 5.125, 4.887], "angles_deg": [90.3, 90.0, 90.0]}, "gap_eV": {"r²SCAN+rVV10": 3.55, "r²SCAN": 3.65, "PBEsol": 3.14, "LDA": 3.07, "HSE06": 4.85}, "last_filled_and_first_empty_levels'_shifts_from_the_polar_phase_eV": {"HSE06": [-0.01, 0.04]}}}, "r²SCAN+rVV10_structure_of_the_polar_phase": {"cell_A": [[10.8, 0.0, 0.0], [0.0, 10.338, 0.0], [0.04, -0.066, 9.961]], "fractional_positions": {"Ti": "0.0266 0.9938 0.0060; 0.2246 0.4983 0.2622", "Hf": "0.0171 0.0080 0.4997; 0.9803 0.2395 0.7521; 0.0106 0.5035 0.5020; 0.9852 0.7440 0.2549; 0.2647 0.2412 0.5015; 0.2617 0.7394 0.4931; 0.4894 0.2492 0.2529; 0.4805 0.2460 0.7504; 0.5204 0.5108 0.9963; 0.5180 0.5029 0.5001; 0.4868 0.7446 0.2493; 0.7284 0.0100 0.7487; 0.7639 0.2476 0.9980; 0.7677 0.2421 0.4967; 0.7656 0.7488 0.0007", "Zr": "0.9870 0.2365 0.2420; 0.0199 0.5063 0.0038; 0.9859 0.7455 0.7498; 0.2373 0.0076 0.2495; 0.2309 0.0046 0.7546; 0.2657 0.2528 0.0073; 0.2324 0.5072 0.7450; 0.2688 0.7379 0.0018; 0.5106 0.0072 0.0004; 0.5132 0.0088 0.4968; 0.4815 0.7434 0.7430; 0.7368 0.0073 0.2431; 0.7384 0.5061 0.2494; 0.7376 0.5103 0.7480; 0.7628 0.7485 0.5010", "O": "0.1457 0.1391 0.1250; 0.1107 0.1412 0.3765; 0.1405 0.1415 0.6281; 0.0874 0.1223 0.8774; 0.0739 0.4015 0.1754; 0.1810 0.4075 0.4240; 0.0663 0.4045 0.6727; 0.1801 0.4035 0.9186; 0.1570 0.6267 0.1317; 0.1021 0.6360 0.3763; 0.1381 0.6414 0.6240; 0.1088 0.6433 0.8790; 0.0704 0.9031 0.1700; 0.1782 0.9027 0.4198; 0.0670 0.9064 0.6711; 0.1802 0.9049 0.9301; 0.3957 0.1235 0.1255; 0.3597 0.1110 0.3746; 0.3897 0.1121 0.6244; 0.3465 0.1205 0.8753; 0.3182 0.3637 0.1828; 0.4312 0.3423 0.4282; 0.3179 0.3455 0.6724; 0.4313 0.3492 0.9260; 0.4110 0.6303 0.1067; 0.3455 0.6090 0.3540; 0.3881 0.6109 0.6101; 0.3588 0.6101 0.8650; 0.3240 0.8516 0.1704; 0.4276 0.8420 0.4238; 0.3135 0.8430 0.6698; 0.4273 0.8509 0.9140; 0.6451 0.1415 0.1204; 0.6100 0.1419 0.3704; 0.6399 0.1429 0.6209; 0.5950 0.1362 0.8705; 0.5709 0.4069 0.1714; 0.6800 0.4033 0.4229; 0.5670 0.4082 0.6760; 0.6832 0.4084 0.9219; 0.6524 0.6380 0.1213; 0.6032 0.6363 0.3710; 0.6401 0.6385 0.6206; 0.6085 0.6448 0.8716; 0.5702 0.9055 0.1722; 0.6796 0.9077 0.4212; 0.5674 0.9060 0.6699; 0.6819 0.9094 0.9251; 0.8999 0.1036 0.1063; 0.8607 0.1111 0.3647; 0.8910 0.1117 0.6155; 0.8371 0.1327 0.8553; 0.8232 0.3427 0.1721; 0.9301 0.3450 0.4190; 0.8198 0.3484 0.6674; 0.9317 0.3493 0.9233; 0.9001 0.6133 0.1256; 0.8554 0.6141 0.3751; 0.8908 0.6125 0.6244; 0.8582 0.6212 0.8744; 0.8199 0.8416 0.1775; 0.9301 0.8476 0.4249; 0.8176 0.8467 0.6774; 0.9346 0.8618 0.9285"}}, "notes_on_the_results": {"doubts": ["In r²SCAN, the polar phase relaxed to a structure nearer to the monoclinic phase. It ended 0.08 Å rms from the pure monoclinic phase, with 0 atoms over 0.7 Å from its sites, and 12% of the way to the Pbcn phase."]}, "run_times": ["one phase's search with PET-MAD, and its r²SCAN+rVV10 relaxations in our DFT code, 5 runs (96 atoms): 172 to 412 s each on 4 vCPUs (AMD EPYC).", "one phase's search with PET-MAD, and its r²SCAN+rVV10 relaxations in our DFT code, 5 runs (96 atoms): 161 to 458 s each on 8 vCPUs (AMD EPYC).", "tighter r²SCAN+rVV10 relaxations of the phases in our DFT code, 5 runs (96 atoms): 93 to 202 s each on 8 vCPUs (AMD EPYC, Intel Xeon).", "one phase's r²SCAN+rVV10 relaxations in our DFT code as a clamped film, with starts and steps from PET-MAD, 6 runs (96 atoms): 142 to 820 s each on 8 vCPUs (Intel Xeon).", "r²SCAN+rVV10 single points in our DFT code, with a search for lower electronic states and Bader charges (96 atoms): 1,349 s on 8 vCPUs (AMD EPYC).", "the phases, bands and saddle relaxed again in r²SCAN, in our DFT code, with steps from PET-MAD (96 atoms): 388 s on 8 vCPUs (Intel Xeon).", "tighter r²SCAN relaxations of the phases in our DFT code (96 atoms): 135 s on 8 vCPUs (AMD EPYC).", "r²SCAN single points in our DFT code, with a search for lower electronic states (96 atoms): 351 s on 8 vCPUs (Intel Xeon).", "the phases, bands and saddle relaxed again in PBEsol, in our DFT code, with steps from PET-MAD (96 atoms): 1,264 s on 8 vCPUs (Intel Xeon).", "tighter PBEsol relaxations of the phases in our DFT code (96 atoms): 181 s on 8 vCPUs (AMD EPYC).", "PBEsol single points in our DFT code, with a search for lower electronic states (96 atoms): 172 s on 8 vCPUs (Intel Xeon).", "the phases, bands and saddle relaxed again in LDA, in our DFT code, with steps from PET-MAD (96 atoms): 1,141 s on 8 vCPUs (Intel Xeon).", "tighter LDA relaxations of the phases in our DFT code (96 atoms): 295 s on 8 vCPUs (Intel Xeon).", "LDA single points in our DFT code, with a search for lower electronic states (96 atoms): 90 s on 8 vCPUs (AMD EPYC).", "HSE06 single points in our DFT code, with a search for lower electronic states (96 atoms): 4,119 s on 16 vCPUs (Intel Xeon).", "HSE06 single points in our DFT code, with a search for lower electronic states (96 atoms): 14 s on one H100."]}